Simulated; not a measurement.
{"material": "Ti₃Pt on N-terminated diamond(001)", "family": "contacts to diamond", "design": {"semiconductor": "diamond", "face": "(001)", "contact": "Ti3Pt", "termination": "N"}, "name": "Ti₃Pt on N-terminated diamond(001)", "semiconductor": "diamond", "semiconductor_face": "(001)", "contact": "Ti3Pt", "contact_structure": "relaxed from COD 1523943", "contact_space_group": "Pm-3n", "spin": "none, so any magnetic order is left out", "terminating_element": "N", "segregated_element": null, "method": "Periodic cells of alternating semiconductor and contact, each with two interfaces and its own orientation of the contact, which takes the strain. The learned potential PET-MAD chose each cell's endings and arrangement. Our DFT code then relaxed all but the semiconductor's middle in r²SCAN (PAW, 480 eV). A barrier joins r²SCAN's Fermi level to the bulk's HSE06 band edges through the electrostatic potential in that middle, with spin–orbit coupling in the valence edge. It and the interface energy are means of the cell's two interfaces. The interface energy is against the bulk semiconductor and the strained contact, whose strain energy is the learned potential's, at the chemical potentials given, which are in the middle of any range that is left free, and against the pure element for any added atoms. That with no reservoir has each cell at the potentials that favour it least, of those that the two crystals allow. A relaxation has settled once its forces are under 0.12 eV/Å and the next step promises under 0.03 eV, or once they are under 0.35 eV/Å and two steps have gained under 0.03 eV.", "check_against_measurements": {"summary": "This method failed its comparison with measurements on such contacts. Against published hole barriers of 38 contacts on bare or terminated diamond, it was 0.62 eV off (root mean square), and 0.31 eV too high on average. The difference between two contacts or terminations was 0.66 eV off, which ties with the 0.67 eV of predicting none. Compounds and interface energies are unchecked. That comparison came before terminated faces were made to keep their order, and a rerun of most of those cases was no better. The calculated gap is 5.30 eV, against a measured 5.47 (as quoted by Baumann and Nemanich, Journal of Applied Physics 83, 2072, 1998). So these values are this method's, and aren't known to be a real contact's.", "properties": {}}, "notes": ["with one cell, the barrier is that of the arrangement found, and another search could give a different one", "every interface is clean and at 0 K; the search lets the outer 3 to 4 Å of each crystal mix, which for a reactive metal can take up most or all of the contact, as that may be only 11 Å thick", "the search is short and can miss the lowest arrangement, and the barriers have no image lowering or band bending", "the k-mesh is shifted to leave out the zone's centre, so states at a band's very edge aren't sampled; a negative barrier means that the Fermi level lies in the band, and its size is rough", "VASP supplied the band edges' small steps from the k-mesh to the true extrema, and the spin–orbit shift", "each face has one terminating atom for each of its outer atoms, and the search favoured arrangements that keep that layer on it under the contact"], "electron_barrier_eV": 3.22, "hole_barrier_eV": 2.08, "hse06_band_gap_eV": 5.3, "interface_energy_J_per_m2": 1.53, "interface_energy_with_no_reservoir_J_per_m2": 1.68, "values_are": "means over the cells", "cells_without_a_result": 0, "barrier_standard_error_eV": 0.17, "barrier_standard_error_is": "from the 0.17 eV by which such a contact's cells usually scatter", "chemical_potentials_against_the_elements_eV": {"C": 0.0, "Ti": -0.47, "Pt": -1.4}, "cells": [{"contact_face": "(100)", "contact_strains_percent": [0.3, 0.3], "area_angstrom2": 25.4, "formula": "C72N8Pt5Ti16", "electron_barrier_eV": 3.22, "hole_barrier_eV": 2.08, "interface_energy_J_per_m2": 1.53, "k_mesh": [6, 6, 1], "largest_force_eV_per_angstrom": 0.226, "relaxation_settled": true, "thickest_mixed_layer_angstrom": 0.0, "contact_atoms": 21, "contact_atoms_over_3.6_angstrom_from_the_semiconductors": 13, "structure_from_the_learned_potential": {"lattice_angstrom": [[5.035, 0.0, 0.0], [0.0, 5.035, 0.0], [-2.518, 1.248, 31.183]], "species": ["Ti", "Pt", "Ti", "Ti", "Ti", "N", "N", "N", "N", "C", "C", "C", "C", "C", "C", "C", "C", "C", "C", "C", "C", "C", "C", "C", "C", "C", "C", "C", "C", "C", "C", "C", "C", "C", "C", "C", "C", "C", "C", "C", "C", "C", "C", "C", "C", "C", "C", "C", "C", "C", "C", "C", "C", "C", "C", "C", "C", "C", "C", "C", "C", "C", "C", "C", "C", "C", "C", "C", "C", "C", "C", "C", "C", "C", "C", "C", "C", "C", "C", "C", "C", "N", "N", "N", "N", "Ti", "Ti", "Ti", "Pt", "Ti", "Ti", "Pt", "Ti", "Ti", "Ti", "Pt", "Ti", "Ti", "Ti", "Pt", "Ti"], "cartesian_positions_angstrom": [[5.035, 3.778, -11.454], [2.517, 3.778, -10.419], [1.244, 1.262, -9.731], [3.785, 1.262, -9.728], [-0.001, 3.782, -8.959], [1.243, 0.043, -7.976], [3.789, 0.043, -7.974], [1.242, 2.483, -7.977], [3.79, 2.483, -7.974], [2.514, -0.009, -7.162], [2.512, 2.526, -7.162], [5.035, 2.491, -7.091], [-0.001, 0.034, -7.085], [2.514, 3.777, -6.252], [2.519, 1.261, -6.246], [0.001, 3.772, -6.21], [5.04, 1.268, -6.199], [1.267, 1.261, -5.338], [3.774, 3.774, -5.344], [3.77, 1.261, -5.336], [1.262, 3.774, -5.344], [3.767, 2.52, -4.45], [1.261, -0.002, -4.45], [3.776, -0.002, -4.456], [1.266, 2.519, -4.449], [2.518, 2.518, -3.561], [2.518, 0.0, -3.561], [0.0, 2.518, -3.561], [0.0, 0.0, -3.561], [2.518, 3.777, -2.67], [2.518, 1.259, -2.67], [0.0, 3.777, -2.67], [0.0, 1.259, -2.67], [3.777, 1.259, -1.78], [3.777, 3.777, -1.78], [1.259, 1.259, -1.78], [1.259, 3.777, -1.78], [3.777, 2.518, -0.89], [3.777, 5.036, -0.89], [1.259, 2.518, -0.89], [1.259, 5.036, -0.89], [0.0, 0.0, 0.0], [0.0, 2.518, 0.0], [2.518, 0.0, 0.0], [2.518, 2.518, 0.0], [0.0, 1.259, 0.89], [0.0, 3.777, 0.89], [2.518, 1.259, 0.89], [2.518, 3.777, 0.89], [1.259, 3.777, 1.78], [1.259, 1.259, 1.78], [3.777, 3.777, 1.78], [3.777, 1.259, 1.78], [1.259, 0.0, 2.67], [1.259, 2.518, 2.67], [3.777, 0.0, 2.67], [3.777, 2.518, 2.67], [2.518, 2.518, 3.561], [2.518, 0.0, 3.561], [5.036, 2.518, 3.561], [5.036, 0.0, 3.561], [0.005, 3.778, 4.452], [2.52, 1.258, 4.45], [0.001, 1.257, 4.441], [2.516, 3.778, 4.449], [3.784, 3.774, 5.338], [1.25, 1.258, 5.336], [3.791, 1.257, 5.335], [1.252, 3.776, 5.339], [3.786, 2.514, 6.226], [1.256, -0.001, 6.232], [3.781, 0.002, 6.226], [1.248, 2.514, 6.228], [2.519, 2.507, 7.078], [2.522, -0.001, 7.095], [-0.003, 2.518, 7.136], [-0.002, 5.037, 7.14], [2.517, 1.287, 7.972], [2.52, 3.742, 7.963], [-0.002, 1.246, 8.051], [5.036, 3.785, 8.048], [1.278, 3.741, 8.863], [1.272, 1.291, 8.862], [3.762, 3.743, 8.864], [3.758, 1.294, 8.861], [2.519, -0.003, 9.85], [1.267, 2.515, 10.615], [3.763, 2.515, 10.617], [0.001, -0.003, 11.316], [2.513, -0.002, 12.346], [5.032, 3.756, 13.53], [2.516, 2.514, 13.528], [5.03, 1.274, 13.525], [2.514, 5.025, 14.791], [3.777, 2.506, 16.039], [-0.002, 5.025, 16.04], [1.256, 2.506, 16.041], [2.516, -0.01, 17.288], [5.032, 3.752, 18.552], [2.516, 2.508, 18.556], [5.032, 1.269, 18.557]]}, "structure_relaxed_in_r2scan": {"lattice_angstrom": [[5.035, 0.0, 0.0], [0.0, 5.035, 0.0], [-2.516, 1.265, 31.131]], "species": ["Ti", "Pt", "Ti", "Ti", "Ti", "N", "N", "N", "N", "C", "C", "C", "C", "C", "C", "C", "C", "C", "C", "C", "C", "C", "C", "C", "C", "C", "C", "C", "C", "C", "C", "C", "C", "C", "C", "C", "C", "C", "C", "C", "C", "C", "C", "C", "C", "C", "C", "C", "C", "C", "C", "C", "C", "C", "C", "C", "C", "C", "C", "C", "C", "C", "C", "C", "C", "C", "C", "C", "C", "C", "C", "C", "C", "C", "C", "C", "C", "C", "C", "C", "C", "N", "N", "N", "N", "Ti", "Ti", "Ti", "Pt", "Ti", "Ti", "Pt", "Ti", "Ti", "Ti", "Pt", "Ti", "Ti", "Ti", "Pt", "Ti"], "cartesian_positions_angstrom": [[5.032, 3.766, -11.456], [2.515, 3.767, -10.423], [1.234, 1.249, -9.737], [3.797, 1.249, -9.737], [-0.003, 3.766, -8.978], [1.24, 0.013, -7.978], [3.791, 0.013, -7.978], [1.238, 2.483, -7.978], [3.792, 2.484, -7.977], [2.516, -0.021, -7.158], [2.514, 2.521, -7.162], [5.032, 2.476, -7.084], [-0.002, 0.025, -7.084], [2.517, 3.765, -6.25], [2.515, 1.251, -6.263], [-0.002, 3.768, -6.209], [5.031, 1.251, -6.196], [1.266, 1.254, -5.343], [3.77, 3.772, -5.339], [3.763, 1.252, -5.342], [1.264, 3.773, -5.34], [3.77, 2.51, -4.452], [1.263, -0.002, -4.45], [3.773, -0.004, -4.45], [1.265, 2.511, -4.451], [2.518, 2.518, -3.561], [2.518, 0.0, -3.561], [0.0, 2.518, -3.561], [0.0, 0.0, -3.561], [2.518, 3.777, -2.67], [2.518, 1.259, -2.67], [0.0, 3.777, -2.67], [0.0, 1.259, -2.67], [3.777, 1.259, -1.78], [3.777, 3.777, -1.78], [1.259, 1.259, -1.78], [1.259, 3.777, -1.78], [3.777, 2.518, -0.89], [3.777, 5.036, -0.89], [1.259, 2.518, -0.89], [1.259, 5.036, -0.89], [0.0, 0.0, 0.0], [0.0, 2.518, 0.0], [2.518, 0.0, 0.0], [2.518, 2.518, 0.0], [0.0, 1.259, 0.89], [0.0, 3.777, 0.89], [2.518, 1.259, 0.89], [2.518, 3.777, 0.89], [1.259, 3.777, 1.78], [1.259, 1.259, 1.78], [3.777, 3.777, 1.78], [3.777, 1.259, 1.78], [1.259, 0.0, 2.67], [1.259, 2.518, 2.67], [3.777, 0.0, 2.67], [3.777, 2.518, 2.67], [2.518, 2.518, 3.561], [2.518, 0.0, 3.561], [5.036, 2.518, 3.561], [5.036, 0.0, 3.561], [-0.0, 3.778, 4.448], [2.515, 1.258, 4.452], [-0.003, 1.257, 4.447], [2.516, 3.777, 4.453], [3.782, 3.774, 5.34], [1.25, 1.261, 5.341], [3.78, 1.26, 5.34], [1.251, 3.776, 5.34], [3.786, 2.517, 6.232], [1.256, -0.0, 6.232], [3.781, -0.001, 6.231], [1.25, 2.519, 6.232], [2.518, 2.515, 7.086], [2.519, 0.004, 7.105], [0.001, 2.519, 7.149], [0.001, 5.034, 7.14], [2.516, 1.295, 7.98], [2.518, 3.742, 7.975], [-0.001, 1.248, 8.049], [5.035, 3.787, 8.052], [1.276, 3.755, 8.87], [1.274, 1.281, 8.871], [3.76, 3.755, 8.87], [3.76, 1.282, 8.87], [2.517, 0.0, 9.87], [1.281, 2.518, 10.63], [3.753, 2.518, 10.629], [-0.001, -0.0, 11.317], [2.517, -0.001, 12.35], [5.035, 3.762, 13.525], [2.517, 2.516, 13.523], [5.035, 1.271, 13.524], [2.517, 5.032, 14.765], [3.762, 2.514, 16.013], [-0.001, 5.033, 16.013], [1.272, 2.514, 16.013], [2.516, -0.004, 17.262], [5.035, 3.76, 18.501], [2.517, 2.514, 18.504], [5.035, 1.27, 18.502]]}}], "notes_on_the_results": {"notes": ["the search could add or remove atoms at the chemical potentials given, as if from a reservoir, and the interface energy includes what that gained; had the two crystals been their only source, with pure elements left over, the same cells would give 1.68 J/m², or less if those elements reacted in turn"]}, "run_times": ["structure search with the learned potential PET-MAD (101 atoms): 1,105 s on 16 vCPUs (AMD EPYC).", "r²SCAN relaxation in our DFT code (101 atoms): 165 s on 16 vCPUs (AMD EPYC).", "r²SCAN single point in our DFT code (101 atoms): 123 s on 16 vCPUs (AMD EPYC)."]}